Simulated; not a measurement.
{"series": "Guests making the same hops into vacancies of amorphous MoN, in which only the guest changes", "guest": "Be", "host": "amorphous MoN", "what": "One Be atom on a site of Mo, hopping into a vacancy of that site's element beside it. A real glass needn't diffuse by vacancies, which can close up, above all when it's warm.", "method": "Plane-wave PAW DFT in our DFT code, in neutral cells at the host's own lattice, with a Gaussian smearing of 0.1 eV and no vibrational terms. r²SCAN relaxed the atoms to about 0.025 eV/Å, and ran climbing-image elastic bands to 0.06, at the one k-point (¼, ¼, ¼) and without the program's default test that a top has only one unstable direction. Its energies are single points with a search for lower electronic states, on a shifted 2×2×2 mesh, with a smooth cutoff centred on 510 eV, and are extrapolated to no smearing. PBEsol and RPBE have the same structures, scaled to the host's volume in that functional, with no relaxation or search of their own, so a very low barrier can come out negative. They start from r²SCAN's state, or for a foreign guest from V to Ni afresh, with a moment on it.", "search": "The learned potential PET-MAD-S 1.6 tried 24 random vacancies, each with up to three of its nearest like atoms. 24 stayed open at both ends of a hop with a barrier, and each took its easiest such hop. r²SCAN ran 12 of them for the host's own atom, and these are among those that it confirmed. So they aren't a fair sample of all its sites, and probably favour that atom over a guest. A guest starts from that atom's band. The potential also relaxed three bowed paths for it, and r²SCAN ran the lowest that went another way, if that was about as low. Other neighbours' hops, and the vacancy's way back round the guest, weren't tried.", "definitions": "The substitution energy is that of exchanging a host atom for the guest, with both elements as reservoirs. It and the binding count from any lower state to which the host relaxed once its atom was put back (host_settled_by_eV). A vacancy's formation energy is against its own element too. The binding is positive where the guest makes the vacancy cheaper to form. The barrier is the path's top over its start. The activation over the host's own atom is the guest's barrier, less that atom's on the same hop and less the binding. An element's reference is its crystal, relaxed in each functional: hexagonal close-packed Be; body-centred cubic Mo. A rate is (kT/h) exp(−barrier/kT), with that prefactor assumed, for a guest that is already at the start. It ignores the hop back, and so is no rate of diffusion. Neighbours lie within 0.45 Å of the sum of the two covalent radii. Charges and volumes are Bader's, and are null where the program warned of unstable basins at or beside the guest, and for Be, whose charges proved erratic. Moments are Hirshfeld's, and in a host that is otherwise no magnet a small one on the cell alone may be an artefact. atoms_near lists those within 3.6 Å of the guest, by their x, y and z from it in Å. band is at the one k-point, and gives each image's distance of the guest from its start in Å, and its energy in eV. Of the other bands, an unfinished one was usually stopped as too high, so its top is no saddle, and one to no well ends under 0.05 eV below its top. band's_warnings are the program's own codes. estimated_change_at_a_relaxed_volume_eV comes from the pressures and the bulk modulus, and isn't included in any value.", "lab_check": "This sort of host hasn't been checked. In metallic glasses, changes between guests in the main method's mean activation over the host's own atom missed those in measured activation energies of diffusion by 105% of their size.", "known_errors": "Sites differ, and one guest's barriers in one host scatter by a median 60% of their mean. A missed path leaves a barrier too high. Twice as many bowed paths from another seed moved 48 barriers by a mean of 0.000 eV (0.0% of their mean size). Going from the one k-point to the mesh moved 1309 barriers of voids and vacancies by a mean of 0.05 eV (5% of their mean size), and a 3×3×3 mesh then moved 16 voids' barriers by a mean of 0.02 eV (1% of their mean size). VASP's r²SCAN, on the same structures, differed from 23 barriers by a mean of 0.005 eV (0.5% of their mean size). The test of a top's order left 13 voids' barriers unchanged, 12 of them in metallic glasses. Three more, in trial cells of nitrides, gave no comparison, as the repeat found a lower start. No larger cell was tried.", "the_host": {"cells": "3 periodic cells with no surface, chosen from four or five for a low energy and no strong Bragg peak, though so small a cell can be partly ordered or demixed. Learned potentials quenched them from the melt (NEP89, under 1 GPa, at about 400 K/ps; PET-MAD-S 1.6 at about 200 K/ps), with springs to keep hot anions from pairing. The learned PET-MAD-S 1.6 annealed each briefly and kept whichever of 430 or more local disturbances, swaps of unlike atoms among them, lowered it, and r²SCAN relaxed it to about zero stress. Such a glass can still settle further, and a deposited film can be more porous, less pure or crystalline.", "atoms_in_a_cell": {"Mo": 56, "N": 56}, "in_r²SCAN_without_spin": {"density_g_cm3": 7.95, "one_cell's_rough_bulk_modulus_GPa": 240, "states_at_the_Fermi_level_per_eV_and_atom": 0.39, "mean_Bader_charges_e": {"Mo": 1.4, "N": -1.4}}}, "over_the_hops": {"on_Mo_sites": {"substitution_energy_eV": {"count": 4, "mean": {"r²SCAN": -0.01, "PBEsol": 0.38, "RPBE": 0.03}, "r²SCAN's_range": [-0.23, 0.51], "r²SCAN's_standard_error": 0.17, "methods'_agreement_beyond_0.05_eV": {"on_each_member's_sign": {"agree": 1, "disagree": 3}, "on_each_pair's_order": {"agree": 3, "disagree": 1, "too_close_to_tell": 2}}}, "binding_to_the_vacancy_eV": {"count": 1, "mean": {"r²SCAN": 0.86, "PBEsol": 0.64, "RPBE": 0.46}, "methods'_agreement_beyond_0.05_eV": {"on_each_member's_sign": {"agree": 1, "disagree": 0}}}, "barrier_eV": {"count": 4, "mean": {"r²SCAN": 0.72, "PBEsol": 0.55, "RPBE": 0.6}, "r²SCAN's_range": [0.49, 1.04], "r²SCAN's_standard_error": 0.12, "methods'_agreement_beyond_0.05_eV": {"on_each_member's_sign": {"agree": 4, "disagree": 0}, "on_each_pair's_order": {"agree": 5, "disagree": 1}}}, "activation_over_the_host's_own_atom_eV": {"count": 1, "mean": {"r²SCAN": -0.79, "PBEsol": -0.99, "RPBE": -0.81}, "methods'_agreement_beyond_0.05_eV": {"on_each_member's_sign": {"agree": 1, "disagree": 0}}}}}, "hops": [{"hop": 1, "cell": 1, "between_sites_of": "Mo", "doubts": ["Some of these results are doubtful; see the notes after them."], "barrier_eV": {"r²SCAN": 1.04, "PBEsol": 0.73, "RPBE": 0.77}, "end_over_start_eV": {"r²SCAN": -0.77, "PBEsol": -0.81, "RPBE": -0.89}, "substitution_energy_eV": {"r²SCAN": 0.51, "PBEsol": 0.74, "RPBE": 0.46}, "binding_to_the_vacancy_eV": {"r²SCAN": 0.86, "PBEsol": 0.64, "RPBE": 0.46}, "activation_over_the_host's_own_atom_eV": {"r²SCAN": -0.79, "PBEsol": -0.99, "RPBE": -0.81}, "barrier_of_the_host's_own_atom_eV": {"r²SCAN": 0.97, "PBEsol": 1.08, "RPBE": 1.12}, "vacancy's_formation_energy_with_no_guest_eV": {"PBEsol": 2.92, "RPBE": 2.32}, "log10_of_the_hop's_rate_per_s": {"100 °C": {"r²SCAN": -1.1, "PBEsol": 3.1, "RPBE": 2.5, "spread": 4.2}, "400 °C": {"r²SCAN": 5.4, "PBEsol": 7.7, "RPBE": 7.4, "spread": 2.3}}, "in_r²SCAN": {"with_no_vacancy": {"distance_from_the_site_Å": 0.5, "neighbours": {"Mo": {"count": 5, "shortest_Å": 2.63, "mean_Å": 2.73}, "N": {"count": 3, "shortest_Å": 1.69, "mean_Å": 1.7}}, "charge_e": null, "moment_μB": 0.0}, "at_the_start": {"neighbours": {"Mo": {"count": 6, "shortest_Å": 2.62, "mean_Å": 2.77}, "N": {"count": 3, "shortest_Å": 1.66, "mean_Å": 1.68}}, "charge_e": null, "moment_μB": 0.0, "atoms_near": "N 0.37 -0.23 1.60; N -1.31 -1.02 -0.32; N 1.47 -0.01 -0.84; Mo 2.36 -0.01 1.14; Mo -0.90 -2.03 1.53; Mo -2.70 0.56 0.48; Mo 0.66 0.56 -2.68; N 0.78 2.68 -0.41; Mo -1.94 -0.18 -2.07; Mo -0.42 -2.36 -1.55; Mo -0.96 2.45 -1.42; N 0.47 -3.13 0.27; Mo 0.42 1.16 2.99; N -2.22 -0.68 2.26; N -2.27 2.47 -0.08; Mo 2.64 1.83 -0.97; N -0.48 -1.09 -3.39"}, "at_the_top": {"neighbours": {"Mo": {"count": 5, "shortest_Å": 2.58, "mean_Å": 2.74}, "N": {"count": 2, "shortest_Å": 1.64, "mean_Å": 1.64}}, "charge_e": null, "moment_μB": 0.0}, "moving_most_across_the_top": "the guest", "at_the_end": {"neighbours": {"Mo": {"count": 4, "mean_Å": 2.76}, "N": {"count": 4, "shortest_Å": 1.69, "mean_Å": 1.78}}, "charge_e": null, "moment_μB": 0.0}, "jump_Å": 3.4, "neighbours_left_behind": 9, "other_atoms_that_moved_over_1_Å": [], "band": [[0.0, 0.0], [0.0, 0.22], [0.1, 0.38], [0.4, 0.56], [0.9, 0.53], [1.4, 1.11], [2.0], [2.6, 0.36], [3.1, -0.18], [3.4], [3.4, -0.77]], "other_bands'_tops_eV": ["1.36 (unfinished)"], "moved_with_spin": false, "rise_in_the_cell's_pressure_from_start_to_top_GPa": 0.23, "estimated_change_at_a_relaxed_volume_eV": {"barrier": 0.02}}, "notes_on_the_results": {"doubts": ["At the start, a host atom lies over 1 Å from its place in the hop of the host's own atom.", "At the end, the guest lies over 1 Å from its place in the hop of the host's own atom."]}}, {"hop": 2, "cell": 1, "between_sites_of": "Mo", "left_the_site": "With no vacancy beside it, the guest slid 1.0 Å off the site.", "no_binding": "The guest's places with and without the vacancy are 1.9 Å apart, so the difference between two sites would count as binding.", "doubts": ["At the start, the guest lies over 1 Å from its place in the hop of the host's own atom."], "barrier_eV": {"r²SCAN": 0.49, "PBEsol": 0.47, "RPBE": 0.44}, "end_over_start_eV": {"r²SCAN": 0.25, "PBEsol": 0.18, "RPBE": 0.22}, "substitution_energy_eV": {"r²SCAN": -0.1, "PBEsol": 0.26, "RPBE": -0.14}, "barrier_of_the_host's_own_atom_eV": {"r²SCAN": 1.17, "PBEsol": 1.1, "RPBE": 1.17}, "vacancy's_formation_energy_with_no_guest_eV": {"r²SCAN": 1.93, "PBEsol": 2.22, "RPBE": 1.52}, "log10_of_the_hop's_rate_per_s": {"100 °C": {"r²SCAN": 6.3, "PBEsol": 6.6, "RPBE": 6.9, "spread": 0.6}, "400 °C": {"r²SCAN": 9.5, "PBEsol": 9.7, "RPBE": 9.8, "spread": 0.3}}, "in_r²SCAN": {"with_no_vacancy": {"distance_from_the_site_Å": 1.0, "neighbours": {"Mo": {"count": 4, "shortest_Å": 2.54, "mean_Å": 2.8}, "N": {"count": 3, "shortest_Å": 1.61, "mean_Å": 1.63}}, "charge_e": null, "moment_μB": 0.0}, "at_the_start": {"neighbours": {"Mo": {"count": 3, "shortest_Å": 2.71, "mean_Å": 2.76}, "N": {"count": 4, "shortest_Å": 1.75, "mean_Å": 1.79}}, "charge_e": null, "moment_μB": 0.0, "atoms_near": "N -1.69 0.19 -0.42; N 0.76 -1.59 0.16; N -0.14 1.28 1.27; N 1.18 0.75 -1.17; Mo 0.76 2.59 -0.12; Mo -1.72 2.13 0.06; Mo 2.11 -1.44 -1.24; Mo -2.86 -1.31 -0.41; N 0.34 -1.38 2.90; Mo 0.20 1.96 -2.58; Mo 1.46 -2.49 1.67; Mo -1.32 1.48 2.83; N -1.92 -2.07 -2.00; N 1.13 -1.55 -2.89"}, "at_the_top": {"neighbours": {"Mo": {"count": 2, "shortest_Å": 2.68, "mean_Å": 2.81}, "N": {"count": 3, "shortest_Å": 1.67, "mean_Å": 1.69}}, "charge_e": null, "moment_μB": 0.0, "atoms_near": "N -0.21 1.65 0.12; N 0.75 -1.15 -1.01; N 0.30 -0.80 1.47; N -2.14 0.68 -1.45; Mo 1.53 -2.16 0.42; Mo -1.40 1.96 1.68; Mo 1.67 0.15 2.49; N 1.29 1.18 -2.46; N -2.74 -1.75 0.15; Mo -1.23 -0.77 2.92; Mo -1.79 2.51 -1.07; Mo 0.71 2.91 -1.35; Mo 2.04 -0.97 -2.44; N -0.25 1.08 3.15; Mo -3.24 0.03 1.08; N 2.81 1.35 1.52; Mo -2.98 -0.99 -1.61"}, "moving_most_across_the_top": "N, 2.7 Å from the guest", "at_the_end": {"neighbours": {"Mo": {"count": 1, "shortest_Å": 2.64, "mean_Å": 2.64}, "N": {"count": 3, "shortest_Å": 1.66, "mean_Å": 1.69}}, "charge_e": null, "moment_μB": 0.0}, "jump_Å": 1.26, "neighbours_left_behind": 5, "other_atoms_that_moved_over_1_Å": [], "band": [[0.0, 0.0], [0.2, 0.11], [0.6, 0.16], [1.0, 0.23], [1.2, 0.43], [1.3, 0.53], [1.3, 0.47], [1.3, 0.46], [1.3, 0.29], [1.3, 0.35], [1.3, 0.36]], "band's_warnings": ["neb_end_point"], "moved_with_spin": false, "rise_in_the_cell's_pressure_from_start_to_top_GPa": 0.11, "estimated_change_at_a_relaxed_volume_eV": {"barrier": 0.0}}}, {"hop": 3, "cell": 2, "between_sites_of": "Mo", "no_binding": "Beside the vacancy the guest led to an arrangement that is lower for the host's own atom too, and that gain would count as binding.", "doubts": ["Some of these results are doubtful; see the notes after them."], "barrier_eV": {"r²SCAN": 0.79, "RPBE": 0.71}, "end_over_start_eV": {"r²SCAN": 0.17, "PBEsol": 0.19, "RPBE": 0.11}, "substitution_energy_eV": {"r²SCAN": -0.23, "PBEsol": 0.24, "RPBE": -0.19}, "barrier_of_the_host's_own_atom_eV": {"r²SCAN": 1.79, "PBEsol": 1.87, "RPBE": 1.65}, "vacancy's_formation_energy_with_no_guest_eV": {"r²SCAN": 1.06, "PBEsol": 1.34, "RPBE": 0.83}, "log10_of_the_hop's_rate_per_s": {"100 °C": {"r²SCAN": 2.2, "PBEsol": 3.8, "RPBE": 3.3, "spread": 1.6}, "400 °C": {"r²SCAN": 7.2, "PBEsol": 8.1, "RPBE": 7.8, "spread": 0.9}}, "host_settled_by_eV": {"r²SCAN": 0.27}, "in_r²SCAN": {"with_no_vacancy": {"distance_from_the_site_Å": 0.5, "neighbours": {"Mo": {"count": 5, "shortest_Å": 2.68, "mean_Å": 2.83}, "N": {"count": 3, "shortest_Å": 1.66, "mean_Å": 1.69}}, "charge_e": null, "moment_μB": 0.0, "cell's_moment_μB": 0.7}, "at_the_start": {"neighbours": {"Mo": {"count": 3, "shortest_Å": 2.62, "mean_Å": 2.7}, "N": {"count": 3, "shortest_Å": 1.67, "mean_Å": 1.69}}, "charge_e": null, "moment_μB": 0.0, "cell's_moment_μB": 0.4}, "at_the_top": {"neighbours": {"Mo": {"count": 4, "shortest_Å": 2.57, "mean_Å": 2.69}, "N": {"count": 2, "shortest_Å": 1.59, "mean_Å": 1.63}}, "charge_e": null, "moment_μB": 0.0, "cell's_moment_μB": 0.6, "atoms_near": "N -1.32 -0.89 0.06; N 1.37 -0.89 0.36; N 0.01 -0.71 -2.34; N 0.76 1.44 1.99; Mo 1.71 -1.07 -1.60; Mo -0.18 -2.42 1.02; Mo 2.40 0.75 0.80; Mo 0.34 2.84 0.47; Mo -1.14 -2.28 -1.55; N 0.08 -1.25 2.81; N 0.77 -2.94 -0.76; N -1.36 2.91 -0.47; Mo -3.23 -0.52 0.53; N 2.29 2.58 -0.01; Mo 2.21 2.01 -1.89; N -1.81 1.35 -2.77"}, "moving_most_across_the_top": "the guest", "at_the_end": {"neighbours": {"Mo": {"count": 4, "shortest_Å": 2.65, "mean_Å": 2.69}, "N": {"count": 2, "shortest_Å": 1.64, "mean_Å": 1.64}}, "charge_e": null, "moment_μB": 0.0, "cell's_moment_μB": 0.5}, "jump_Å": 3.46, "neighbours_left_behind": 6, "other_atoms_that_moved_over_1_Å": [], "band": [[0.0, 0.0], [0.2, 0.09], [0.2, 0.58], [0.7, 0.3], [0.9, 0.66], [1.2, 0.56], [1.7, 0.78], [2.8, -0.13], [2.9, 0.13], [3.1, 0.12], [3.5, 0.13]], "band's_warnings": ["neb_end_point"], "other_bands'_tops_eV": ["1.44 (unfinished)"], "moved_with_spin": false, "rise_in_the_cell's_pressure_from_start_to_top_GPa": 0.12, "estimated_change_at_a_relaxed_volume_eV": {"barrier": 0.0}}, "notes_on_the_results": {"doubts": ["At the start, a host atom lies over 1 Å from its place in the hop of the host's own atom.", "At the end, a host atom lies over 1 Å from its place in the hop of the host's own atom."]}}, {"hop": 4, "cell": 3, "between_sites_of": "Mo", "no_binding": "The guest's places with and without the vacancy are 1.5 Å apart, so the difference between two sites might count as binding.", "doubts": ["At the start, the guest lies over 1 Å from its place in the hop of the host's own atom.", "Some of these results are doubtful; see the notes after them."], "barrier_eV": {"r²SCAN": 0.56, "PBEsol": 0.33, "RPBE": 0.47}, "end_over_start_eV": {"r²SCAN": 0.42, "PBEsol": -0.09, "RPBE": 0.3}, "substitution_energy_eV": {"r²SCAN": -0.22, "PBEsol": 0.29, "RPBE": 0.0}, "barrier_of_the_host's_own_atom_eV": {"r²SCAN": 1.16, "PBEsol": 1.19, "RPBE": 1.07}, "vacancy's_formation_energy_with_no_guest_eV": {"PBEsol": 1.6, "RPBE": 0.71}, "log10_of_the_hop's_rate_per_s": {"100 °C": {"r²SCAN": 5.4, "PBEsol": 8.4, "RPBE": 6.6, "spread": 3.0}, "400 °C": {"r²SCAN": 9.0, "PBEsol": 10.7, "RPBE": 9.6, "spread": 1.7}}, "host_settled_by_eV": {"r²SCAN": 0.05}, "in_r²SCAN": {"with_no_vacancy": {"distance_from_the_site_Å": 0.4, "neighbours": {"Mo": {"count": 3, "shortest_Å": 2.62, "mean_Å": 2.65}, "N": {"count": 4, "shortest_Å": 1.73, "mean_Å": 1.76}}, "charge_e": null, "moment_μB": 0.0}, "at_the_start": {"neighbours": {"Mo": {"count": 1, "shortest_Å": 2.58, "mean_Å": 2.58}, "N": {"count": 3, "shortest_Å": 1.65, "mean_Å": 1.68}}, "charge_e": null, "moment_μB": 0.0, "cell's_moment_μB": 0.7, "atoms_near": "N 1.26 0.52 0.92; N -0.59 0.34 -1.52; N -1.27 -0.91 0.74; Mo -2.37 -0.34 -0.97; N 0.35 -2.59 -0.63; N -1.20 1.77 1.66; Mo 0.39 1.51 2.62; N 2.04 -0.84 -2.33; Mo -2.60 0.23 1.89; Mo 2.12 -0.75 2.32; Mo -0.73 -2.01 2.56; Mo -1.58 -2.96 -0.12; Mo 2.42 -2.13 -0.97; N 0.34 -0.45 3.32; N 2.26 -2.27 1.04; Mo 0.38 -0.26 -3.42; Mo -1.11 2.05 -2.62; Mo 2.73 1.79 1.35; N 1.81 3.05 -0.06"}, "at_the_top": {"neighbours": {"Mo": {"count": 1, "shortest_Å": 2.48, "mean_Å": 2.48}, "N": {"count": 4, "shortest_Å": 1.75, "mean_Å": 1.81}}, "charge_e": null, "moment_μB": 0.0, "atoms_near": "N 1.00 1.09 0.94; N -0.03 -1.76 -0.39; N -0.73 0.73 -1.50; N -1.55 -0.35 1.00; Mo -2.36 0.53 -0.58; N 2.16 -1.60 0.91; N 1.95 -0.04 -2.10; N -1.52 2.16 1.17; Mo -2.03 -2.19 0.01; Mo 1.93 -0.12 2.32; Mo -0.98 -1.23 2.77; Mo -0.06 2.12 2.41; Mo 2.82 -1.23 -0.94; Mo 0.59 -2.98 1.12; Mo 0.30 0.54 -3.21; N 0.18 0.32 3.45; N -0.11 -1.51 -3.20"}, "moving_most_across_the_top": "N, 2.9 Å from the guest", "at_the_end": {"neighbours": {"Mo": {"count": 1, "shortest_Å": 2.63, "mean_Å": 2.63}, "N": {"count": 4, "shortest_Å": 1.81, "mean_Å": 1.84}}, "charge_e": null, "moment_μB": 0.0, "cell's_moment_μB": 0.4}, "jump_Å": 1.44, "neighbours_left_behind": 2, "other_atoms_that_moved_over_1_Å": ["N 1.1", "Mo 1.1"], "band": [[0.0, 0.0], [0.0, 0.21], [0.1, 0.17], [0.5, 0.29], [0.7, 0.47], [0.8], [0.8, 0.5], [1.1, 0.55], [1.3, 0.46], [1.4, 0.39], [1.4, 0.37]], "moved_with_spin": false, "rise_in_the_cell's_pressure_from_start_to_top_GPa": -0.79, "estimated_change_at_a_relaxed_volume_eV": {"barrier": -0.04}}, "notes_on_the_results": {"doubts": ["The motion across the top is chiefly that of other atoms, so the barrier of the hopping atom's own step may differ."]}}], "run_times": ["r²SCAN relaxations and elastic bands in our DFT code, for a hop into a vacancy, 8 runs (111 atoms): 52 to 123 s each on one H100.", "searches for lower electronic states, and single points in r²SCAN, PBEsol and RPBE, in our DFT code, 6 runs (111 to 112 atoms): 28 to 104 s each on one H200.", "a search for paths on the learned potential PET-MAD-S 1.6, 4 runs (111 atoms): 434 to 928 s each on 4 vCPUs (AMD EPYC).", "searches for lower electronic states, and single points in r²SCAN, PBEsol and RPBE, in our DFT code, 11 runs (111 to 112 atoms): 35 to 157 s each on one H100.", "r²SCAN relaxations in our DFT code, of a guest on the host's site, 4 runs (112 atoms): 189 to 413 s each on 8 vCPUs (AMD EPYC 9755, Intel Xeon 6975P-C).", "r²SCAN relaxation of an element's crystal in our DFT code, 2 runs (1 to 2 atoms): 7 to 9 s each on 8 vCPUs (AMD EPYC).", "PBEsol relaxation of an element's crystal in our DFT code, 2 runs (1 to 2 atoms): 6 to 7 s each on 8 vCPUs (AMD EPYC).", "RPBE relaxation of an element's crystal in our DFT code, 2 runs (1 to 2 atoms): 6 s each on 8 vCPUs (AMD EPYC)."]}